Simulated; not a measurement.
{"formula": "Sc4IrZnGa2", "space_group": "R-3m", "property": "Bader charges", "method": {"name": "r²SCAN, with Bader's analysis of the density", "program": "our DFT code", "known_error": "In our tests on over 100 crystals, our DFT code's and VASP's mean charges of an element differed by 0.01 e in the median, and by about 0.3 e at most, in perchlorates, where our DFT code's match a calculation with all the electrons."}, "notes": ["Sites are numbered by element in the order of the structure's list, and are given only where an element's atoms differ by 0.05 e or more.", "A Bader charge is not an oxidation state: in a salt it's usually smaller, and in an alloy it also counts how the atoms share the space.", "Our own script averages the atoms' charges, and gives any maximum of the density on a bond between two like atoms of a non-metal or metalloid to those atoms.", "Electrons between the atoms, as in an electride, count as an atom's unless the density has a maximum there.", "The values leave out spin–orbit coupling."], "structure": {"cell": {"a": 4.676, "c": 22.815}, "sites": [["Sc", "6c", 0, 0, 0.1213], ["Sc", "6c", 0, 0, 0.3722], ["Ir", "3a", 0, 0, 0], ["Zn", "3b", 0, 0, 0.5], ["Ga", "6c", 0, 0, 0.2462]], "relaxed_in": "r²SCAN", "starting_structure": "a calculated one from the Alexandria database"}, "values": {"mean_charges_e": {"Sc": 1.49, "Ir": -2.39, "Zn": -1.07, "Ga": -1.25}, "charges_of_unlike_sites_e": {"Sc1": 1.44, "Sc2": 1.53}, "mean_basin_volumes_Å3": {"Sc": 11.3, "Ir": 29.6, "Zn": 22.0, "Ga": 23.5}}, "ground_state": {"method": "r²SCAN", "program": "our DFT code", "energy_above_hull_meV_per_atom": 22, "magnetic_order": "none"}, "run_times": {"this_property": ["Our DFT code, r²SCAN single point with Bader charges (8 atoms, 784 k-points): 23 s on 4 vCPUs (AMD EPYC)."]}}